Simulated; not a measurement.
{"formula": "Na2TcF6", "space_group": "P-3m1", "property": "a calculation that gave no result", "of": {"calculation": "magnetocrystalline anisotropy", "settings": {"functional": "r2SCAN", "self-consistent": false}}, "method": {"name": "magnetocrystalline anisotropy, for the crystal as relaxed in r²SCAN", "program": "dft"}, "notes": ["The remaining notes are on the crystal's structure and ground state.", "r²SCAN can choose the wrong magnetic order, or give one to a crystal that really has none."], "caution": "The crystal's structure or ground state is in some doubt; see the notes after the results.", "structure": {"cell": {"a": 5.543, "c": 4.332}, "sites": [["Na", "2d", "1/3", "2/3", 0.3456], ["Tc", "1a", 0, 0, 0], ["F", "6i", 0.1695, 0.8305, 0.7575]], "relaxed_in": "r²SCAN", "starting_structure": "a calculated one from the Materials Project"}, "ground_state": {"method": "r²SCAN", "program": "dft", "energy_above_hull_meV_per_atom": 85, "magnetic_order": "antiferromagnetic"}, "notes_on_the_results": {"notes": ["The anisotropy is not settled, since second variation couldn't be solved, and self-consistent runs alone aren't made for an order of so low a symmetry. The finest k-mesh has 45 points, with a smearing of 0.05 eV.", "The remaining notes are on the crystal's structure and ground state.", "The crystal lies 85 meV per atom above another structure of this formula, one from OQMD in space group P4_2/mnm.", "Without a U, the gap in r²SCAN of a compound with moments on an open d shell can be several times too narrow."]}, "run_times": {"this_calculation": ["r²SCAN single point with force-theorem magnetic anisotropy, stopped by an error (18 atoms, 45 k-points, spin-polarised): 30 s on 16 vCPUs (AMD EPYC).", "r²SCAN single point (18 atoms, 45 k-points, spin-polarised): 27 s on 4 vCPUs (AMD EPYC).", "pymatgen, Ewald sums of magnetic dipoles: 1 s on 4 vCPUs (AMD EPYC).", "Together these used 9.9 vCPU-minutes."]}}